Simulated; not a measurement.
{"formula": "ZnCoF4", "space_group": "P2_1/c", "property": "magnetic ground state among collinear orders", "method": {"name": "r²SCAN+U (U = 2.3 eV on Co)", "program": "dft", "known_error": "On oxides and halides with a U in our tests, it told rightly whether a magnet has a net moment or is an antiferromagnet in 158 of 184, missed measured ordered moments by 0.3 μB on average, and gave an order to 10 of 11 that really have none. Its competing phases and elements may have used one too. Put on one zero, their energies agreed within 0.13 meV per atom in nine of ten, but about one magnetic run in fifty ended in another state."}, "notes": ["The moments are spins alone, and a site's is that within a sphere whose radius is about 0.4 of its atom's shortest bond.", "In our tests on five chlorides and bromides, the gap in r²SCAN with a U was up to 1.5 eV too narrow. We have tested no fluoride, whose gap may be several eV too narrow."], "caution": "Some of these results are doubtful; see the notes after them.", "values": {"magnetic_order": "antiferromagnetic", "kind_of_order_is_decided_in_this_method": true, "net_moment_μB_per_formula_unit": 0.0, "site_moments_μB": {"Co": [2.64, -2.64]}, "list_of_orders": [{"order": "the ground state's order (spins opposed in all of the Co–Co pairs at 3.68 Å, none at 4.70 Å and half at 5.66 Å)", "energy_meV_per_magnetic_atom": -6.3}, {"order": "spins opposed in all of the Co–Co pairs at 3.68 Å, none at 4.70 Å and none at 5.66 Å", "energy_meV_per_magnetic_atom": -5.9}, {"order": "spins opposed in half of the Co–Co pairs at 3.68 Å, all at 4.70 Å and half at 5.66 Å", "energy_meV_per_magnetic_atom": -3.3}, {"order": "spins opposed in half of the Co–Co pairs at 3.68 Å, all at 4.70 Å and all at 5.66 Å", "energy_meV_per_magnetic_atom": -3.3}, {"order": "parallel spins", "energy_meV_per_magnetic_atom": 0}]}, "structure": {"cell": {"a": 5.661, "b": 4.698, "c": 5.655, "beta": 112.05}, "sites": [["Zn", "2a", 0, 0, 0], ["Co", "2d", 0.5, 0, 0.5], ["F", "4e", 0.1506, 0.197, 0.345], ["F", "4e", 0.3464, 0.6944, 0.6485]], "relaxed_in": "r²SCAN+U (U = 2.3 eV on Co)", "starting_structure": "a calculated one from the Alexandria database"}, "ground_state": {"method": "r²SCAN+U", "program": "dft", "energy_above_hull_meV_per_atom": 0}, "notes_on_the_results": {"notes": ["By their coarse meshes of k-points, the list's energies can be several meV off.", "Spins are opposed in all of the Co–Co pairs at 3.68 Å and in none at 4.70 Å. The spins form alternating (1 0 −2) layers, 2.8 Å apart.", "This is the lowest state found from 11 collinear starts. The list's distances and energies, per Co, are from rougher runs with fewer k-points, on the structure relaxed from parallel spins. With the full k-points, and relaxed only where that promised a gain, this state lies 6.3 meV per Co below parallel spins. Relaxing this order promised next to no gain, so its structure is the one to which the parallel start relaxed. The list leaves out further states, from −3.2 up.", "The electrons with a U may settle in several states, and this is the lowest that a search found in this cell."]}}